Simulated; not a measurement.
{"material": "amorphous In₀.₈Mg₀.₂O₁.₄ on monolayer WSe₂", "family": "amorphous insulators on monolayer channels", "design": {"channel": "WSe2", "host": "In", "guest": "Mg", "share": 0.2, "nitrogen": 0}, "what": "band alignment of amorphous In₀.₈Mg₀.₂O₁.₄ and monolayer WSe₂, as the mean of 16 stacks", "method": "A stack is periodic, with one perfect trigonal prismatic sheet of 12 formula units between the two faces of a film of the insulator. The film was melted and quenched alone by the learned potential PET-MAD, with every mass set to 25 u, and four hydrogens on each face, which extra anions balance (two H₂O in an oxide). Restraints kept it within 21 Å, the anions apart, and each hydrogen on an anion near its face. That potential, with D3's dispersion, laid the sheet on the film and set the stack's height. Then r²SCAN+rVV10 relaxed its atoms for up to about eight steps at Γ, and r²SCAN at one other k-point lined up the sheet and the film's middle by the potentials at their atoms. The insulator's edges are medians over 6 cells of the glass alone, which PET-MAD quenched and r²SCAN relaxed. They are from PBE0 with 1/ε∞ of exact exchange, in one snapshot of PET-MAD's zero-point and 300 K vibrations. The sheet is cut from the 2H crystal, as r²SCAN+rVV10 relaxes that. Its edges are the free sheet's in HSE06, each moved as spin–orbit coupling moves r²SCAN's. The code is our DFT code, but for the crystal, the spin–orbit shifts and the glass's ε∞, which are VASP's. The optical permittivity is from r²SCAN in VASP.", "check_against_measurements": {"summary": "This method failed its check, against 20 barriers for holes by photoemission on MoS₂ and WS₂ of one or more layers. A change of insulator was 1.31 eV off (root mean square), where 0.5 was allowed and predicting no change gives 1.28. The values were 1.0 eV off, and the worst, one each of TiO₂ and ZnO, 2.5 eV. Three changes of channel on silica were 0.95 eV off, against 0.57. Six conduction edges by internal photoemission were from 0.4 eV too low to 1.4 eV too high. These figures are from before hydrogen was tethered to the anions in the melt. The channel's gap, which the barrier for electrons subtracts, is unchecked, as are the density, the permittivity and the bonds.", "properties": {}}, "caveats": ["The barriers rest on the dipoles of the film's faces, which the potential and the assumed amount of hydrogen set, and the standard errors leave that out. The potential feels no long-range field, and nothing keeps a film unpolarised. So a stack's barriers are for the film's middle, between faces whose own can differ by 2 eV. An insulator that is grown on a sheet may meet it quite differently, and its screening of the sheet's gap isn't included.", "A stack has a gap if r²SCAN gives it over 0.3 eV at its one k-point. The others are averaged in, and the mean is unsound if they are the majority.", "By our own rule, a cell is partly crystallised if its cations' strongest Bragg peak is over half a perfect crystal's. Glassy ones have 0.15 to 0.4 of it, and some lie between.", "The hybrid's gaps of these glasses can miss those of real films by about 2 eV either way. Silica's is 9.9 eV against a measured 8.9 (Afanas'ev and Stesmans, 2000).", "The quick quench leaves defects in some films, such as molecules of water, or silicon with under four anions."], "percent_of_stacks_with_a_gap": 100.0, "channel_gap_ev": 1.763, "values": {"electron_barrier_ev": -1.091, "hole_barrier_ev": 2.159, "insulator_gap_ev": 2.831, "density_g_cm3": 6.201, "optical_permittivity": 4.276}, "standard_errors_of_sampling": {"electron_barrier_ev": 0.076, "hole_barrier_ev": 0.096, "insulator_gap_ev": 0.097, "density_g_cm3": 0.047, "optical_permittivity": 0.031}, "standard_deviation_between_stacks_ev": 0.271, "with_the_glass_edges_from": {"r2scan": {"electron_barrier_ev": -1.498, "hole_barrier_ev": 1.165}, "hse06": {"electron_barrier_ev": -1.302, "hole_barrier_ev": 1.918}, "dielectric_dependent_pbe0_at_rest": {"electron_barrier_ev": -1.03, "hole_barrier_ev": 2.247}}, "partly_crystallised_but_counted_with_the_rest": {"stacks": "0 of 16", "cells_of_the_glass": "0 of 6"}, "estimate_for_four_sheets": {"how": "No such stack was calculated. Four free sheets' edges are placed by the potentials at their outermost sheet's atoms, in the monolayer's line-up. They are from a 6×6 k-mesh, which can widen the gap by about 0.1 eV.", "electron_barrier_ev": -0.975, "hole_barrier_ev": 2.216, "channel_gap_ev": 1.59}, "definitions": "The barrier for holes is the channel's valence edge less the insulator's, and that for electrons is the insulator's conduction edge less the channel's. By our own rule, the glass's valence edge passes over one filled level for every 20 anions, which in oxides usually puts it 0.2 to 0.7 eV under the highest, and with nitrogen can put it further. Its conduction edge passes over up to as many empty levels that are spread over fewer than ten atoms.", "run_times": ["r²SCAN and HSE06 on the channel in our DFT code, 2 runs (3 to 12 atoms): 24 to 45 s each on 16 vCPUs (AMD EPYC, Intel Xeon).", "melt, quench and vibrations of the glass with PET-MAD, 6 runs (120 atoms): 2,416 to 3,695 s each on 4 vCPUs (AMD EPYC).", "r²SCAN relaxation of the glass in our DFT code, 6 runs (120 atoms): 203 to 522 s each on 16 vCPUs (AMD EPYC).", "levels of the glass in our DFT code, once with HSE06 and twice with dielectric-dependent PBE0, 6 runs (120 atoms): 329 to 524 s each on 16 vCPUs (AMD EPYC).", "melt and quench of the film with PET-MAD, 16 runs (156 atoms): 2,394 to 3,899 s each on 4 vCPUs (AMD EPYC).", "relaxation of the sheet on the film with PET-MAD and D3, 16 runs (192 atoms): 492 to 819 s each on 4 vCPUs (AMD EPYC).", "r²SCAN+rVV10 relaxation of the stack in our DFT code, 16 runs (192 atoms): 117 to 301 s each on 16 vCPUs (AMD EPYC, Intel Xeon)."]}